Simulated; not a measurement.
{"formula": "Ba8Bi5Te", "space_group": "I-4", "property": "electric field gradients and quadrupole couplings", "method": {"name": "r²SCAN+rVV10", "program": "dft", "known_error": "In our tests on 74 crystals, 83 quadrupole couplings of various elements lay typically 10% from the measured ones, and within 25% four times in five, though small ones can be far off."}, "notes": ["The gradients are for atoms at rest. Vzz is the tensor's principal value of largest size. A coupling is the size of eQVzz/h, for the isotope's tabulated quadrupole moment Q (Stone, IAEA, INDC(NDS)-0833, 2021, and for Bi arXiv:2503.19488). A site's number counts its element's sites in the structure's order. The gradients are calculated with harder PAW data than usual, which can change the gradients at elements other than Bi by about a tenth.", "Spin–orbit coupling is left out, which can move the gradients at and beside Bi and Te. In our tests it moved some heavy elements' by next to nothing, and Bi's in Bi₂Se₃ by over half."], "caution": "Some of these results are doubtful; see the notes after them.", "values": {"sites": {"Ba1": {"Vzz_1e21_V_per_m2": -5.21, "asymmetry": 0.44, "isotope": "137Ba", "quadrupole_coupling_size_MHz": 29.7, "highest_NQR_line_MHz": 15.3}, "Ba2": {"Vzz_1e21_V_per_m2": -4.89, "asymmetry": 0.61, "isotope": "137Ba", "quadrupole_coupling_size_MHz": 27.9, "highest_NQR_line_MHz": 14.8}, "Bi1": {"Vzz_1e21_V_per_m2": 11.6, "asymmetry": 0.0, "Vzz_axis": "along c", "isotope": "209Bi", "quadrupole_coupling_size_MHz": 119, "highest_NQR_line_MHz": 19.8}, "Bi2": {"Vzz_1e21_V_per_m2": 9.93, "asymmetry": 0.72, "Vzz_axis": "at right angles to c", "isotope": "209Bi", "quadrupole_coupling_size_MHz": 101, "highest_NQR_line_MHz": 16.2}, "Te": {"Vzz_1e21_V_per_m2": 5.0, "asymmetry": 0.0}}}, "structure": {"cell": {"a": 10.57, "c": 10.569}, "sites": [["Ba", "8g", 0.0722, 0.1776, 0.3018], ["Ba", "8g", 0.0729, 0.3219, 0.9453], ["Bi", "2a", 0, 0, 0], ["Bi", "8g", 0.1264, 0.2497, 0.6234], ["Te", "2c", 0, 0.5, 0.25]], "relaxed_in": "r²SCAN+rVV10", "starting_structure": "a calculated one from the Alexandria database"}, "ground_state": {"method": "r²SCAN+rVV10", "program": "dft", "energy_above_hull_meV_per_atom": 11, "magnetic_order": "none"}, "notes_on_the_results": {"notes": ["At Bi1, a coarser mesh of k-points changes the gradient by 8%.", "By Löwdin's projections, Bi1's p orbital along the axis of Vzz holds 1.27 electrons, and the two across it 1.29 each on average; Bi2's p orbital along the axis of Vzz holds 1.29 electrons, and the two across it 1.30 each on average. These counts move charge from anions to cations, so they compare only between sites with like neighbours, and to about 0.03 electron. In our tests an imbalance of under 0.2 electron followed the gradient poorly.", "At Ba1, Ba2 and Te, a coarser mesh of k-points may change the gradient by up to a quarter, or by 0.04 × 10²¹ V/m² where it is small.", "The remaining notes are on the crystal's structure and ground state.", "The ground state's Fermi level lies about 0.3 eV below a gap of about 1.1 eV, with 1 hole between them for every 14 atoms.", "Spin–orbit coupling takes the ground state's density of states at the Fermi level from 0.67 to 0.33 per eV per atom. So large a change may come from a sharp peak, and is then unreliable."]}, "run_times": {"this_property": ["r²SCAN+rVV10 single point with electric field gradients, 2 runs (14 atoms, 800 eV cutoff): 96 s (192 k-points) and 1.9 min (7×7×7 k-mesh) on 16 vCPUs (AMD EPYC).", "r²SCAN+rVV10 single point (14 atoms, 192 k-points): 40 s on 16 vCPUs (AMD EPYC).", "Together these used 66 vCPU-minutes."]}}